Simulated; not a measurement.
{"formula": "HoPd2Ge2", "space_group": "I4/mmm", "property": "surface energy and work function", "of": {"face": "(0 0 1)", "terminations": ["Ho, with Ge at 1.20 Å beneath it as cut", "Ge, with 2 Pd at 1.34 Å beneath it as cut"]}, "method": {"name": "r²SCAN on a slab", "program": "our DFT code", "known_error": "In our r²SCAN tests, work functions were 0.2 eV too low on average and up to 0.7 (37 faces of 16 crystals), and five elements' mean surface energies within 21% of measurement; compounds' are untested."}, "notes": ["The surface stress is rough: in our test on one face of a metal, it went from 0.8 to 1.9 N/m with the mesh and the thickness.", "The cut breaks 22.6 Ho–Ge (3.21 Å), 22.6 Ho–Pd (3.30 Å) and 5.6 Ge–Ge (2.40 Å) bonds per nm², for the two new faces together.", "The slab's two sides differ, so its energy and stress are their means, and any pair of numbers is in the order of the terminations.", "The slab is bare and stoichiometric. A learned potential (PET-OMat) chose its cut and starting positions, from which r²SCAN relaxed it, with its middle held. A reconstruction may have been missed, and no other thickness was tried.", "The remaining notes are on the crystal's structure and ground state.", "Ho is calculated as trivalent, with its 4f electrons held in the core, so their moment and levels are left out. Its PAW file is pslibrary's, regenerated with an added f projector that was set by agreement with VASP."], "structure": {"cell": {"a": 4.211, "c": 10.146}, "sites": [["Ho", "2a", 0, 0, 0], ["Pd", "4d", 0, 0.5, 0.25], ["Ge", "4e", 0, 0, 0.3816]], "relaxed_in": "r²SCAN", "starting_structure": "a measured one from the Crystallography Open Database", "slab": {"atoms": 15, "thickness_A": 15.2, "surface_cell": {"a": 4.21, "b": 4.21, "gamma": 90.0}}}, "values": {"mean_surface_energy_J_per_m2": 1.34, "work_function_eV": [2.98, 4.46], "mean_tensile_surface_stress_averaged_over_directions_N_per_m": 0.5, "outer_atoms_move_out_from_slab_middle_A": [{"Ho": -0.5}, {"Ge": -0.07}]}, "ground_state": {"method": "r²SCAN", "program": "our DFT code", "energy_above_hull_meV_per_atom": 0, "magnetic_order_without_4f_moments": "none"}, "run_times": {"this_property": ["The learned potential PET-OMat, first guess at the structure, which DFT may not use (5 atoms): 9 s on 4 vCPUs (AMD EPYC).", "The learned potential PET-OMat, screening and relaxations of candidate slabs, 3 runs (at most 112 atoms): from 28 s (1 face) to 2.0 min (12 faces) on 16 vCPUs (AMD EPYC), summing to 3.2 min.", "Our DFT code, r²SCAN relaxation in a fixed cell, 4 runs (cell with vacuum): from 37 s (15 atoms, 81 k-points, 4 steps) to 5.9 min (40 atoms, 36 k-points, 7 steps) on 16 vCPUs (AMD EPYC), summing to 15 min.", "Our DFT code, r²SCAN single point, 4 runs: from 18 s (10 atoms, 1,105 k-points) to 3.5 min (40 atoms, 65 k-points, cell with vacuum) on 16 vCPUs, summing to 7.9 min.", "Our DFT code, r²SCAN single point, 4 runs: from 28 s (5 atoms, 13×13×13 k-mesh) to 2.7 min (5 atoms, 2,275 k-points) on 4 vCPUs (Intel Xeon), summing to 6.9 min.", "Together these used 7.3 vCPU-hours.", "These runs were for 4 cuts of its faces together."]}}